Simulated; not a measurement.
{"formula": "Y2AgAu3Zn4", "space_group": "P-4m2", "property": "electric field gradients and quadrupole couplings", "method": {"name": "r²SCAN", "program": "dft", "known_error": "These runs use's own PAW data, which differ from the ground state's."}, "notes": ["The gradients are for atoms at rest. Vzz is the tensor's principal value of largest size. A coupling is the size of eQVzz/h, for the isotope's tabulated quadrupole moment Q (Stone, IAEA, INDC(NDS)-0833, 2021). A site's number counts its element's sites in the structure's order.", "Spin–orbit coupling is left out, which can move the gradients at and beside Au. In our tests it moved some heavy elements' by next to nothing, and Bi's in Bi₂Se₃ by over half."], "caution": "Some of these results are doubtful; see the notes after them.", "structure": {"cell": {"a": 4.075, "c": 11.581}, "sites": [["Y", "2g", 0, 0.5, 0.2553], ["Ag", "1a", 0, 0, 0], ["Au", "1b", 0.5, 0.5, 0], ["Au", "2g", 0, 0.5, 0.6442], ["Zn", "1c", 0.5, 0.5, 0.5], ["Zn", "1d", 0, 0, 0.5], ["Zn", "2g", 0, 0.5, 0.8612]], "relaxed_in": "r²SCAN", "starting_structure": "a calculated one from the Alexandria database"}, "values": {"sites": {"Y": {"Vzz_1e21_V_per_m2": 5.55, "asymmetry": 0.09}, "Ag": {"Vzz_1e21_V_per_m2": null}, "Au1": {"Vzz_1e21_V_per_m2": -8.5, "asymmetry": 0.0, "Vzz_axis": "along c", "isotope": "197Au", "quadrupole_coupling_size_MHz": 112, "highest_NQR_line_MHz": 56.2}, "Au2": {"Vzz_1e21_V_per_m2": -9.55, "asymmetry": 0.04, "Vzz_axis": "along c (towards a neighbouring Zn)", "isotope": "197Au", "quadrupole_coupling_size_MHz": 126, "highest_NQR_line_MHz": 63.2}, "Zn1": {"Vzz_1e21_V_per_m2": -3.32, "asymmetry": 0.0, "isotope": "67Zn", "quadrupole_coupling_size_MHz": 9.8, "highest_NQR_line_MHz": 2.94}, "Zn2": {"Vzz_1e21_V_per_m2": -3.41, "asymmetry": 0.0, "isotope": "67Zn", "quadrupole_coupling_size_MHz": 10.0, "highest_NQR_line_MHz": 3.01}, "Zn3": {"Vzz_1e21_V_per_m2": -3.67, "asymmetry": 0.62, "isotope": "67Zn", "quadrupole_coupling_size_MHz": 10.8, "highest_NQR_line_MHz": 3.05}}}, "ground_state": {"method": "r²SCAN", "program": "dft", "energy_above_hull_meV_per_atom": 45, "magnetic_order": "none"}, "notes_on_the_results": {"notes": ["In 10²¹ V/m², Vzz comes out as +0.11 (asymmetry 0.00) at Ag. That isn't given as a value, since it changes much with the k-points.", "At Au1, a coarser mesh of k-points changes the gradient by 6%.", "By Löwdin's projections in the DFT code, Au1's d orbitals hold 9.75 electrons, and dxy + dx²−y² − (dxz + dyz)/2 − dz² is +0.01, with z along the axis of Vzz; Au2's d orbitals hold 9.68 electrons, and dxy + dx²−y² − (dxz + dyz)/2 − dz² is −0.01, with z along the axis of Vzz. These counts move charge from anions to cations, so they compare only between sites with like neighbours, and to about 0.03 electron. A positive imbalance makes Vzz more positive, but uneven p orbitals, which aren't counted, often outweigh it.", "The gradient at Au1 and Au2 is less sure than the known error says. Those of linear gold(I) were 11 to 38% too small, and those of square-planar gold(III) up to 1.9 mm/s off, most of all where the measured one is near zero.", "At Y, Zn1, Zn2 and Zn3, a coarser mesh of k-points may change the gradient by up to a quarter, or by 0.04 × 10²¹ V/m² where it is small."]}, "run_times": {"this_property": ["r²SCAN single point with electric field gradients (10 atoms, 1,960 k-points): 81 s on 4 vCPUs (Intel Xeon).", "r²SCAN single point with electric field gradients on a coarser k-mesh as a check (10 atoms, 968 k-points): 32 s on 4 vCPUs (Intel Xeon).", "r²SCAN single point (10 atoms, 432 k-points): 38 s on 4 vCPUs (AMD EPYC).", "Together these used 10 vCPU-minutes."]}}